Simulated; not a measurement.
{"formula": "MgCrRu2", "space_group": "P4/mmm", "property": "optical response and colour of a metal", "method": {"name": "r²SCAN", "program": "dft", "known_error": "In our tests on 21 metals, its reflectance near 633 nm missed the measured one by 4 percentage points in the median, but by 19 to 28 in copper, TiN and AuAl₂, and in an earlier test by 38 in VN."}, "notes": ["The spectrum is that of independent particles, without local fields or spin–orbit coupling. The free electrons' damping isn't calculated, but taken as 0.1 eV. The transitions between bands are smeared by 0.1 eV, and their lifetimes, which would smooth peaks and dips, are left out.", "A reflectance is a flat surface's at normal incidence, and the colour is that of its mirror reflection in daylight. They and ε are means over polarisations. The film is free-standing and has that mean ε, and the sunlight is AM1.5G. The sphere is far smaller than the wavelength, and a value for a range is a mean over photon energy. The dip is the lowest clear local minimum from 390 to 750 nm, and its place is only rough.", "These are the figures of the magnetic order that is given, and can change much with that order. The plasma energy and colour can be far off if the moments are false.", "The lowest plasmon is taken as the first energy at which ε₁ rises through zero with an ε₂ under 2, or under 5 if that zero is sharp. The strongest peak of energy loss can lie far higher. Over 8 eV ε₁ often grazes zero, so the plasmon can be many eV wide, and another zero could have counted. Its energy hasn't been tested against measurement.", "The remaining notes are on the crystal's structure and ground state.", "r²SCAN puts the magnetic metals Cr, Fe and Co too low in energy beside many of their compounds, so one that has been made can seem unstable, most of all where that element is among its competing phases.", "r²SCAN can give a metal moments that are too large, or that the real one lacks, and can choose the wrong order."], "caution": "The crystal's structure or ground state is in some doubt; see the notes after the results.", "values": {"unscreened_plasma_energy_of_free_electrons_eV": 4.51, "least_unscreened_plasma_energy_over_polarisations_eV": 2.18, "polarisation_of_plasmon_and_onset": "across c", "lowest_plasmon_eV": 13.5, "interband_onset_eV": null, "reflectance_percent": {"450 nm": 64, "550 nm": 63, "633 nm": 64, "650 nm": 65}, "permittivity_at_633_nm": {"ε1": -1.9, "ε2": 38}, "dip_in_reflectance": {"wavelength_nm": 500, "reflectance_percent": 60}, "interband_ε2": {"0.5 eV": 57, "0.75 eV": 31, "1 eV": 29, "1.25 eV": 41, "1.5 eV": 49, "2 eV": 37, "3 eV": 27, "5 eV": 8.0}, "plasmonic_quality_−ε1/ε2_at_633_nm": 0.05, "colour_CIELAB": {"L*": 83, "a*": 2, "b*": -1, "C*": 2}, "sunlight_absorbed_by_an_opaque_piece_percent": 35, "daylight_through_a_10_nm_film_percent": 12, "width_of_hyperbolic_range_eV": 0.0, "absorption_of_a_small_sphere_in_water_um2_per_um3": {"400 to 700 nm": 8.1, "700 to 1350 nm": 3.0}, "mean_interband_ε2_from_800_to_2500_nm": 39}, "structure": {"cell": {"a": 2.951, "c": 6.326}, "sites": [["Mg", "1a", 0, 0, 0], ["Cr", "1b", 0, 0, 0.5], ["Ru", "2h", 0.5, 0.5, 0.2746]], "relaxed_in": "r²SCAN", "starting_structure": "a calculated one from the Alexandria database"}, "ground_state": {"method": "r²SCAN", "program": "dft", "energy_above_hull_meV_per_atom": 117, "magnetic_order": "antiferromagnetic", "kind_of_order_is_decided_in_this_method": false}, "notes_on_the_results": {"notes": ["The free electrons' plasma energy is 4.51 eV (5.3 across c and 2.2 along c). The plasmon is given for light polarised across c, where the crystal conducts best. That polarisation's ε₁ first rises through zero at 1.01 eV, but with an ε₂ of 34 that is too damped to count as a plasmon. The lowest zero that is sharp, or has little loss, is the plasmon at 13.50 eV.", "Up to 8 eV, the mean ε₂ of the transitions between bands has a local peak of 51 at 1.6 eV. For light polarised across c, the ε₂ of the transitions between bands is already over 1 at 0.3 eV, the lowest energy that is looked at, so no onset is given. A clear window, in which it stays under 1 just above the plasmon, is looked for only where the plasmon lies under 5 eV.", "At 633 nm, by axis, ε is −3.5 + 35i across c and 1.5 + 45i along c.", "The absorption of a small sphere of it in water has no strong, clear peak between 0.5 and 5 eV, but rises to 57 μm² per μm³ by 5 eV. The sphere's plasmon needs ε₁ near −3.5 and a small ε₂.", "From 0.41 eV to 1.00 eV, ε₁ is negative for one polarisation and positive for another, and that is the widest of several such stretches. But to count as hyperbolic it has to be larger in size than ε₂ in both, and no such range is 0.05 eV wide. Within that stretch it comes nearest at 0.70 eV, where ε is −45 + 48i across c and 26 + 28i along c.", "The remaining notes are on the crystal's structure and ground state.", "The magnetic order is undecided, since the lowest states are too close to rank with confidence."]}, "run_times": {"this_property": ["r²SCAN single point with independent-particle optics (8 atoms, 2,048 k-points, 1,024-point k-mesh for the optics, 123 bands, k·p interpolation between the k-points, spin-polarised): 72 s on 16 vCPUs (AMD EPYC)."]}}